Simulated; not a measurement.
{"formula": "C6H20Cl4N4", "space_group": "C2/m", "property": "orbital make-up of the electronic states", "method": {"name": "r²SCAN+rVV10, with Löwdin's projections of the states", "program": "our DFT code", "known_error": "In our tests on 61 crystals, our DFT code and VASP agreed within 0.05 eV on a centre and 1 point on a share nine times in ten, but another choice of orbitals often changes a share by 10 to 60% of itself, and typically moves a centre by 0.1 eV, or by 0.3 for an early metal's d and 0.7 for a metal's p."}, "notes": ["Our DFT code projects the states on free atoms' orbitals, made orthogonal by Löwdin's method, and our own script averages over energy, so counts and shares are approximate.", "A shell's centre is the mean energy of the middle 80% of its filled states, over all its element's atoms, and its marks are the means around their 10% and 90% points. Its count includes its share of the bonds, so a formally empty shell has one too.", "What a shell has below the lowest energy that is counted, as in the 2s bands of N, O and F, is left out, so its count can be short.", "Energies are from the valence-band top, and states are counted down to −12 eV. A shell may have gaps between its marks, so its centre is a mean and needn't be a level. Weight in a distant band can pull a mark far out, and the centre too.", "The shares of the highest filled and the lowest empty state are means over any states that are degenerate with them. Those within 0.3 eV can differ, since a flatter band nearby can outweigh that state.", "The rest of the states lies in shells that aren't named, such as most elements' outer s, or in no orbital, as between the atoms.", "The remaining notes are on the crystal's structure and ground state.", "In a crystal of molecules, the gap in r²SCAN+rVV10 was typically 35 to 45% narrower than by G₀W₀ in our tests."], "structure": {"cell": {"a": 11.597, "b": 8.047, "c": 6.709, "beta": 101.55}, "sites": [["C", "4g", 0, 0.0835, 0], ["C", "8j", 0.1071, 0.1855, 0.085], ["H", "8j", 0.0255, 0.3276, 0.289], ["H", "8j", 0.1099, 0.1685, 0.4008], ["H", "8j", 0.1145, 0.2904, 0.9846], ["H", "8j", 0.1722, 0.3392, 0.3308], ["H", "8j", 0.189, 0.1161, 0.1057], ["N", "8j", 0.1016, 0.2588, 0.2886], ["Cl", "4i", 0.1726, 0, 0.6513], ["Cl", "4i", 0.385, 0, 0.2887]], "relaxed_in": "r²SCAN+rVV10", "starting_structure": "a measured one from the Crystallography Open Database"}, "values": {"filled_shells": {"C 2p": {"electrons_per_atom": 2.8, "centre_eV": -5.0, "lower_mark_eV": -8.8, "upper_mark_eV": -1.6}, "H 1s": {"electrons_per_atom": 0.5, "centre_eV": -6.17, "lower_mark_eV": -9.4, "upper_mark_eV": -3.1}, "N 2p": {"electrons_per_atom": 3.9, "centre_eV": -7.35, "lower_mark_eV": -9.0, "upper_mark_eV": -4.0}, "Cl 3p": {"electrons_per_atom": 5.7, "centre_eV": -0.86, "lower_mark_eV": -1.6, "upper_mark_eV": -0.2}}, "shares_within_0.3_eV_of_the_valence_band_top_percent": {"Cl 3p": 80, "C 2p": 14, "N 2p": 3, "H 1s": 1, "the rest": 1}, "shares_within_0.3_eV_of_the_conduction_band_bottom_percent": {"C 2p": 74, "H 1s": 7, "N 2p": 7, "Cl 3p": 1, "the rest": 10}, "shares_of_the_highest_filled_state_percent": {"Cl 3p": 77, "C 2p": 18, "N 2p": 3, "the rest": 2}, "shares_of_the_lowest_empty_state_percent": {"C 2p": 73, "H 1s": 9, "N 2p": 6, "the rest": 12}}, "ground_state": {"method": "r²SCAN+rVV10", "program": "our DFT code", "energy_above_hull_meV_per_atom": 119, "magnetic_order": "none"}, "run_times": {"this_property": ["Our DFT code, r²SCAN+rVV10 single point with density of states (34 atoms, 4×4×4 k-mesh, 9×9×9 k-mesh for the density of states): 33 s on 16 vCPUs (AMD EPYC)."]}}